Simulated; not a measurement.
{"material": "amorphous SiO₂/largely crystalline HfO₂ with an oxide layer of 75% Al and 25% Hg", "family": "dipole layers between amorphous silica and largely crystalline hafnia", "design": {"dopant": "Al", "codopant": "Hg", "share": 25}, "added_cations_1e14_per_cm2": {"Al": 5.44, "Hg": 1.81}, "method": "Learned potentials made this structure. NEP89 quenched the two films, and PET-MAD relaxed them, and then, with every mass set to 25 u, melted the middle of the stack at 5000 K, held it at 3200 K for 4.5 ps, cooled it to 1400 K in 9 ps and then to 100 K, and relaxed it. r²SCAN at 500 eV (PAW, Γ point, dipole correction) then relaxed it for up to 12 steps, towards 0.12 eV/Å. Atoms tagged 0 stayed where the potentials put them, and those tagged 2 moved as one body. The undoped stacks' and crystalline oxides' values were calculated beforehand in the DFT code, with the same PAW files. A threshold shift is the vacuum step of a blank, which is the same stack with a layer of HfO₂, less this stack's.", "check_against_measurements": "This method missed its check: for six elements, differences between mean shifts were 0.32 V off, where 0.25 was allowed and predicting no change gives 0.44. That supports a large change's direction, and not its size. The other quantities are unchecked. Measured with Al alone, in other stacks: +40 mV for each 10¹⁴/cm² (Suarez-Segovia et al., IEEE Electron Device Letters), and +0.12 V for 0.56 nm of its oxide (Zheng et al., IEEE Transactions on Electron Devices, 2022). No measured shift was compared for Hg.", "limits": "There is no silicon channel, gate metal or fixed charge, and the layer was put at the interface by hand. The potentials have no explicit long-range electrostatics. PET-MAD's energies favour large dipoles more than r²SCAN's do, so it probably exaggerates differences between layers. The slab's free faces can set its gap. The melt's height is fixed by an assumed volume for each oxide, which the added thickness mostly repeats.", "note": "This is one small glass. Its step scatters from glass to glass by 0.6 to 1.2 V, depending on the layer, so only the mean of many is a prediction. A state's shares are as the DFT code divides it among the atoms, and another division would give other shares.", "zero_of_the_shifts": "The blank only adds HfO₂ to HfO₂, which should shift nothing, yet its vacuum step lies 0.26 ± 0.05 V from that of the stack with no layer, for an unknown cause. So the zero of these shifts is unsure by about that much, and those from the blank were mostly more negative than the measured ones.", "threshold_shift_of_all_cells_V": {"mean": -0.363, "standard_error": 0.088, "cells": 101, "mean_from_the_stack_with_no_layer": -0.082}, "r2SCAN": {"vacuum_step_hafnia_less_silica_eV": -1.351, "slab_gap_eV": 2.463, "highest_filled_state_shares": {"O": 0.9, "Si": 0.0, "Hf": 0.04, "Al": 0.0, "Hg": 0.05}, "lowest_empty_state_shares": {"O": 0.89, "Si": 0.0, "Hf": 0.1, "Al": 0.01, "Hg": 0.0}, "threshold_shift_V": 0.344, "largest_force_left_eV_per_angstrom": 1.727, "dopants": {"Al": {"effective_coordination_number": 4.03, "oxygen_bond_angstrom": 1.785, "share_of_its_oxygens_on_Si": 0.32, "share_of_its_oxygens_on_Hf": 0.53}, "Hg": {"effective_coordination_number": 1.7, "oxygen_bond_angstrom": 2.216, "share_of_its_oxygens_on_Si": 0.0, "share_of_its_oxygens_on_Hf": 0.5}}, "Si_O_Si_bridges": 45, "oxygens_on_one_Si": 6, "O_O_bonds": 1}, "structure_from_the_learned_potentials": {"cell_angstrom": [10.5, 10.5, 28.0], "elements": "O Si O Si O O O O O O Si O Si O O O O Si O Si O O O Si O O Si O O O O Si Si Si O O Si O Si O O O O O O O Si Si Si O Si O Si Si O Si O O O O Si O Si Si O O O O O O Si O O Hf O O Hf Hf Hf Hf O Hf O O Hf O Hf Hf Hf Hf O Hf O O O Hf O O Hf Hf O O O O O O O O O O O Hf Hf O O O O O Hf O Hf Hf O Hf Hf O O O Hf O O O O O O O Hf O O O O O O O O O Al Al Al Hg O O O O Al O Al O Hg O O Al O", "tags": "0111001110100100101001000110011000001110001100011101000001111011111110112112122221121222211112211221122221221212112122212112111222211211111212111111111111111111111", "positions_angstrom": [[3.092, 1.121, 7.435], [0.225, 8.53, 11.032], [5.332, 5.892, 9.692], [5.751, 8.967, 10.425], [2.183, 6.984, 5.643], [3.866, 6.94, 7.684], [1.658, 2.156, 9.528], [9.926, 8.13, 9.676], [3.311, 9.743, 11.9], [9.058, 6.115, 8.353], [2.897, 9.269, 10.436], [5.565, 9.463, 7.276], [1.804, 0.98, 8.4], [0.152, 5.666, 10.268], [3.583, 2.873, 5.621], [0.832, 9.074, 6.282], [8.698, 1.139, 10.157], [8.568, 6.41, 6.842], [2.144, 10.158, 9.297], [7.041, 9.083, 7.838], [3.903, 4.361, 7.918], [10.289, 7.474, 12.207], [1.005, 6.893, 7.955], [4.42, 4.039, 6.403], [9.868, 6.897, 5.953], [6.021, 7.799, 11.558], [5.497, 1.507, 10.923], [9.535, 0.22, 5.274], [8.294, 2.97, 7.903], [1.894, 1.867, 12.271], [4.286, 8.684, 9.795], [8.001, 0.454, 5.807], [0.483, 0.132, 6.009], [3.167, 1.306, 5.83], [6.786, 10.088, 5.069], [8.024, 4.979, 6.22], [2.885, 5.32, 11.395], [6.814, 5.357, 11.853], [8.007, 4.336, 12.269], [7.524, 7.674, 7.084], [7.779, 2.079, 5.628], [0.487, 0.898, 7.455], [6.961, 8.781, 9.382], [9.458, 5.043, 12.539], [7.997, 10.326, 7.336], [5.934, 3.531, 6.61], [3.774, 6.914, 6.04], [7.959, 2.508, 9.593], [2.574, 2.288, 10.901], [1.771, 8.14, 10.749], [7.532, 3.424, 6.552], [4.217, 5.968, 12.085], [3.947, 5.738, 8.791], [5.308, 9.598, 5.679], [4.627, 8.132, 5.328], [0.841, 7.464, 6.431], [4.285, 0.281, 5.262], [6.354, 2.205, 9.707], [5.858, 10.436, 10.997], [0.012, 10.078, 11.291], [9.052, 0.293, 11.545], [4.343, 5.45, 5.576], [10.349, 6.691, 9.073], [5.617, 6.205, 11.277], [8.268, 3.556, 10.822], [1.619, 5.575, 12.363], [3.14, 3.781, 11.123], [2.774, 5.889, 9.869], [7.624, 3.829, 13.765], [1.712, 0.873, 5.197], [0.109, 5.904, 11.871], [9.289, 1.142, 12.881], [3.718, 3.225, 20.925], [9.59, 0.43, 14.722], [10.124, 1.5, 19.172], [8.919, 8.472, 22.879], [6.153, 10.086, 15.816], [10.216, 3.22, 22.507], [2.304, 8.473, 21.406], [4.968, 3.221, 22.509], [6.439, 10.221, 21.117], [6.359, 2.214, 17.561], [3.761, 0.88, 14.078], [8.968, 6.72, 20.921], [8.744, 10.43, 18.684], [8.918, 1.474, 22.879], [10.215, 6.72, 22.507], [10.217, 10.22, 22.508], [7.552, 1.471, 21.403], [0.982, 4.382, 16.227], [7.872, 9.73, 14.79], [3.526, 3.159, 18.746], [7.819, 7.289, 13.894], [8.968, 10.22, 20.922], [3.67, 8.474, 22.882], [9.202, 7.2, 15.21], [10.345, 3.065, 17.212], [3.669, 4.977, 22.883], [2.303, 4.974, 21.407], [1.448, 6.647, 18.666], [3.93, 3.297, 14.156], [0.86, 4.971, 22.929], [3.669, 1.474, 22.882], [8.919, 4.972, 22.88], [1.19, 6.723, 21.118], [1.768, 6.191, 16.772], [8.969, 3.221, 20.921], [6.112, 8.47, 22.927], [9.919, 0.07, 17.066], [6.441, 3.22, 21.118], [10.271, 5.274, 18.628], [4.967, 10.22, 22.508], [0.915, 1.375, 17.661], [7.855, 8.603, 19.3], [6.111, 1.47, 22.93], [5.917, 1.57, 15.541], [1.19, 3.221, 21.12], [1.19, 10.223, 21.119], [7.554, 4.971, 21.404], [7.634, 1.772, 19.189], [2.302, 1.472, 21.408], [8.731, 6.819, 18.726], [10.41, 7.888, 18.619], [7.552, 8.471, 21.404], [3.54, 10.08, 18.592], [5.551, 9.29, 13.915], [2.353, 1.331, 19.242], [3.718, 10.222, 20.924], [4.966, 6.72, 22.507], [6.439, 6.72, 21.117], [3.719, 6.724, 20.923], [2.899, 8.816, 14.71], [7.797, 3.585, 17.026], [0.861, 8.471, 22.931], [7.801, 5.007, 19.329], [4.779, 9.246, 17.123], [9.097, 3.492, 18.764], [5.117, 3.747, 17.818], [2.484, 4.907, 19.301], [0.861, 1.47, 22.931], [4.742, 1.274, 18.453], [6.111, 4.97, 22.929], [2.585, 8.361, 19.245], [7.208, 0.172, 17.366], [5.826, 2.077, 12.385], [2.13, 10.184, 17.163], [3.825, 9.709, 13.533], [2.274, 2.057, 13.991], [7.202, 8.798, 13.268], [4.21, 5.092, 15.032], [0.036, 8.766, 15.133], [8.068, 9.572, 11.96], [8.986, 2.074, 15.323], [8.192, 7.209, 16.847], [5.107, 2.053, 13.971], [1.169, 0.752, 14.917], [8.494, 3.724, 15.322], [2.313, 2.974, 17.182], [4.279, 7.383, 16.078], [3.949, 1.52, 10.485], [1.408, 3.48, 14.628], [1.584, 9.586, 15.525], [9.654, 5.159, 15.443]]}, "structure_after_r2SCAN": {"cell_angstrom": [10.5, 10.5, 28.0], "elements": "O Si O Si O O O O O O Si O Si O O O O Si O Si O O O Si O O Si O O O O Si Si Si O O Si O Si O O O O O O O Si Si Si O Si O Si Si O Si O O O O Si O Si Si O O O O O O Si O O Hf O O Hf Hf Hf Hf O Hf O O Hf O Hf Hf Hf Hf O Hf O O O Hf O O Hf Hf O O O O O O O O O O O Hf Hf O O O O O Hf O Hf Hf O Hf Hf O O O Hf O O O O O O O Hf O O O O O O O O O Al Al Al Hg O O O O Al O Al O Hg O O Al O", "tags": "0111001110100100101001000110011000001110001100011101000001111011111110112112122221121222211112211221122221221212112122212112111222211211111212111111111111111111111", "positions_angstrom": [[3.092, 1.121, 7.435], [0.173, 8.549, 11.095], [5.352, 5.939, 9.655], [5.65, 9.026, 10.327], [2.183, 6.984, 5.643], [3.866, 6.94, 7.684], [1.626, 2.198, 9.474], [9.899, 8.136, 9.729], [3.237, 9.916, 11.792], [9.058, 6.115, 8.353], [2.81, 9.283, 10.401], [5.565, 9.463, 7.276], [1.804, 0.98, 8.4], [0.179, 5.702, 10.265], [3.583, 2.873, 5.621], [0.832, 9.074, 6.282], [8.754, 1.191, 10.097], [8.568, 6.41, 6.842], [2.042, 10.136, 9.268], [7.041, 9.083, 7.838], [3.903, 4.361, 7.918], [10.252, 7.451, 12.28], [1.005, 6.893, 7.955], [4.42, 4.039, 6.403], [9.868, 6.897, 5.953], [5.943, 7.917, 11.538], [5.45, 1.558, 10.77], [9.535, 0.22, 5.274], [8.294, 2.97, 7.903], [1.825, 2.082, 12.19], [4.188, 8.686, 9.754], [8.001, 0.454, 5.807], [0.483, 0.132, 6.009], [3.167, 1.306, 5.83], [6.786, 10.088, 5.069], [8.024, 4.979, 6.22], [2.94, 5.374, 11.378], [6.984, 5.584, 11.656], [8.012, 4.416, 12.078], [7.524, 7.674, 7.084], [7.779, 2.079, 5.628], [0.487, 0.898, 7.455], [6.909, 8.762, 9.373], [9.514, 4.942, 12.439], [7.997, 10.326, 7.336], [5.934, 3.531, 6.61], [3.774, 6.914, 6.04], [7.954, 2.499, 9.498], [2.556, 2.389, 10.81], [1.72, 8.16, 10.83], [7.532, 3.424, 6.552], [4.298, 5.992, 12.058], [3.947, 5.738, 8.791], [5.308, 9.598, 5.679], [4.627, 8.132, 5.328], [0.841, 7.464, 6.431], [4.285, 0.281, 5.262], [6.357, 2.15, 9.552], [5.772, 10.482, 10.919], [-0.009, 10.102, 11.386], [9.045, 0.384, 11.498], [4.343, 5.45, 5.576], [10.342, 6.716, 9.069], [5.657, 6.29, 11.214], [8.185, 3.591, 10.691], [1.674, 5.64, 12.341], [3.211, 3.851, 11.046], [2.798, 5.972, 9.875], [7.516, 3.956, 13.556], [1.712, 0.873, 5.197], [0.15, 5.895, 11.865], [9.206, 1.318, 12.812], [3.728, 3.693, 20.552], [9.578, 0.646, 14.624], [10.159, 2.05, 18.708], [8.929, 8.939, 22.507], [6.223, 10.315, 15.584], [10.226, 3.688, 22.135], [2.314, 8.941, 21.034], [4.978, 3.689, 22.136], [6.449, 10.689, 20.744], [6.308, 2.578, 17.2], [3.695, 1.123, 13.932], [8.978, 7.188, 20.549], [8.741, 10.914, 18.386], [8.928, 1.941, 22.506], [10.225, 7.188, 22.134], [10.227, 10.688, 22.136], [7.562, 1.939, 21.031], [0.878, 4.93, 15.93], [7.979, 9.807, 14.65], [3.482, 3.616, 18.415], [7.608, 7.42, 13.675], [8.978, 10.688, 20.549], [3.68, 8.942, 22.51], [9.086, 7.711, 14.827], [10.131, 3.172, 16.389], [3.679, 5.445, 22.511], [2.313, 5.442, 21.035], [1.571, 7.114, 18.302], [3.875, 3.522, 14.015], [0.87, 5.439, 22.557], [3.679, 1.942, 22.509], [8.929, 5.44, 22.507], [1.2, 7.191, 20.746], [1.825, 6.68, 16.393], [8.979, 3.689, 20.548], [6.122, 8.938, 22.555], [9.923, 0.419, 16.785], [6.451, 3.688, 20.746], [10.357, 5.423, 17.918], [4.977, 10.688, 22.136], [1.005, 1.728, 17.252], [7.878, 9.061, 18.912], [6.121, 1.938, 22.557], [5.941, 1.805, 15.25], [1.2, 3.689, 20.747], [1.2, 10.691, 20.747], [7.564, 5.439, 21.031], [7.621, 2.208, 18.834], [2.312, 1.94, 21.035], [8.697, 7.28, 18.359], [10.435, 8.159, 18.232], [7.562, 8.939, 21.032], [3.615, 10.512, 18.326], [5.542, 9.58, 13.734], [2.385, 1.774, 18.864], [3.728, 10.69, 20.551], [4.976, 7.188, 22.135], [6.449, 7.188, 20.744], [3.729, 7.192, 20.551], [2.908, 9.072, 14.552], [7.753, 3.953, 16.65], [0.871, 8.939, 22.559], [7.857, 5.45, 18.937], [4.865, 9.609, 16.926], [9.07, 3.908, 18.379], [5.018, 4.134, 17.354], [2.515, 5.38, 18.93], [0.871, 1.938, 22.559], [4.766, 1.713, 18.162], [6.121, 5.438, 22.557], [2.598, 8.804, 18.884], [7.289, 0.628, 17.013], [5.774, 2.212, 12.194], [2.182, 10.548, 16.899], [3.812, 9.965, 13.381], [2.274, 2.463, 13.864], [7.005, 8.871, 12.944], [4.226, 5.324, 14.944], [0.06, 9.278, 14.76], [8.036, 9.687, 11.842], [9.343, 2.658, 15.171], [8.138, 7.649, 16.506], [5.041, 2.276, 13.758], [1.159, 1.203, 14.885], [8.421, 4.224, 15.007], [2.071, 3.513, 16.97], [4.349, 7.659, 15.936], [3.9, 1.587, 10.361], [1.379, 3.915, 14.417], [1.642, 9.962, 15.276], [9.555, 5.65, 15.1]]}, "run_times": ["melt and quench of 2 cells with the learned potential PET-MAD, 64 runs (163 atoms): 2,232 to 5,127 s each on 4 vCPUs (AMD EPYC, Intel Xeon).", "r²SCAN relaxation, 123 runs (163 atoms): 96 to 1,731 s each on 16 vCPUs (AMD EPYC, Intel Xeon).", "HSE06 single point, 3 runs (163 atoms): 412 to 767 s each on 16 vCPUs (AMD EPYC, Intel Xeon)."]}